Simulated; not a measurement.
{"formula": "K2ReH9", "space_group": "P-62m", "property": "an insulator's quasiparticle gap, with spin–orbit coupling", "method": {"name": "G₀W₀ with spin–orbit coupling, starting from the crystal as relaxed in r²SCAN", "program": "dft", "run_in": "G₀W₀ with spin–orbit coupling", "as_run": ["G₀W₀ from r²SCAN, by the DFT code, on the structure that r²SCAN relaxed in the DFT code, with the screening's full dependence on frequency and without phonons. Each band edge is then moved as spin–orbit coupling moves it in r²SCAN."], "by_quantity": ["band gap, least direct gap: G₀W₀ from r²SCAN, plus r²SCAN's shift by spin–orbit coupling"], "in_general": "One step of many-body perturbation theory corrects the band edges, usually r²SCAN's. With elements beyond Ni, each then moves as spin–orbit coupling moves it in r²SCAN. Excitons and phonons are left out. On 23 heavy-atom crystals it missed measured gaps by 0.2 eV on average and 0.9 at worst, mostly too wide. Beyond those, CsF's was 0.8 too narrow. Copper's filled d levels make gaps about 1 eV too narrow, probably partly because our basis is incomplete. The DFT code calculates the quasiparticle levels, and r²SCAN's with and without the coupling. Our own scripts extrapolate the first in plane waves and k-points, interpolate them onto the crystal's denser bands, and add the coupling's effect.", "caveats": ["No parameter was fitted to measurement, but r²SCAN is G₀W₀'s usual start here because it came nearest to measured gaps in tests, which may have included this crystal."]}, "notes": ["G₀W₀ from r²SCAN, by the DFT code, on the structure that r²SCAN relaxed in the DFT code, with the screening's full dependence on frequency and without phonons. Each band edge is then moved as spin–orbit coupling moves it in r²SCAN."], "values": {"band_gap_by_G₀W₀_plus_r²SCAN's_shift_by_spin–orbit_coupling_in_eV": 7.81, "least_direct_gap_by_G₀W₀_plus_r²SCAN's_shift_by_spin–orbit_coupling_in_eV": 7.93, "excess_of_the_least_direct_gap_over_the_band_gap_by_G₀W₀_plus_r²SCAN's_shift_by_spin–orbit_coupling_in_eV": 0.11}, "structure": {"cell": {"a": 9.508, "c": 5.516}, "sites": [["K", "3f", 0.408, 0, 0], ["K", "3g", 0.7372, 0, 0.5], ["Re", "1a", 0, 0, 0], ["Re", "2d", "1/3", "2/3", 0.5], ["H", "3f", 0.8241, 0, 0], ["H", "6i", 0.1271, 0, 0.2155], ["H", "6k", 0.1435, 0.51, 0.5], ["H", "12l", 0.2228, 0.6909, 0.2786]], "relaxed_in": "r²SCAN", "starting_structure": "a measured one from the Crystallography Open Database"}, "notes_on_the_results": {"notes": ["Band gap in G₀W₀, with spin–orbit coupling: 7.81 eV, indirect, from a point near k = (0.17, 0, 0.5) to Γ. The least direct gap is 7.93 eV, at a point near k = (0.17, 0, 0.5). Here k is in the reciprocal axes of the conventional cell. Without the coupling the band gap is 7.94 eV. The steps and the error that follow are of that gap.", "In r²SCAN, G₀W₀'s two edge states lie 5.74 eV apart. That is 0.08 eV more than r²SCAN's gap, so they aren't both r²SCAN's own band edges. With bare exact exchange in place of r²SCAN's exchange and correlation they would lie 12.9 eV apart, so screening takes back 5.0 eV. The quasiparticles' weights Z are 0.80 at the top and 0.84 at the bottom.", "Convergence: 16 k-points, with the screening and the empty bands cut off at 100 eV, give an unconverged 7.72 eV. Extrapolating the mesh, from 9 and 16 points, changes that by 0.00 eV. Extrapolating the basis, by runs with harder PAW files and cutoffs of up to 260 eV on a coarser mesh, and by a remainder that is fitted to higher cutoffs in small cells, changes it by +0.22 eV. The numerical error is about ±0.06 eV, mostly from the basis."], "on_the_method": {"caveats": ["The numerical error is about ±0.06 eV, mostly from the basis."], "uncertainty_of_the_calculation": {"band gap": "0.06 eV"}}}, "run_times": {"this_calculation": ["G₀W₀@r²SCAN quasiparticle energies with their ground state, 3 runs (36 atoms): from 32 s (2 k-points, 1,044 bands, 100 eV screening cutoff) to 2.9 min (9 k-points, 1,044 bands, 100 eV screening cutoff) on 4 vCPUs (AMD EPYC), summing to 4.5 min.", "G₀W₀@r²SCAN quasiparticle energies with their ground state, 2 runs (36 atoms): 25 s (2 k-points, 2,162 bands, 165 eV screening cutoff) and 46 s (16 k-points, 1,044 bands, 100 eV screening cutoff) on 16 vCPUs (AMD EPYC).", "G₀W₀@r²SCAN quasiparticle energies with their ground state (36 atoms, 2 k-points, 4,195 bands, 260 eV screening cutoff): 72 s on 60 vCPUs (AMD EPYC).", "r²SCAN single point with band energies, 2 runs (36 atoms, 36 k-points): 13 s (bands at 4 k-points) and 15 s (bands at 3 k-points) on 4 vCPUs (AMD EPYC).", "r²SCAN+SOC single point with band energies (36 atoms, 36 k-points, with a search for the band edges over many further k-points): 53 s on 16 vCPUs (Intel Xeon).", "Together these used 2.1 vCPU-hours."]}}